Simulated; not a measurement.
{"formula": "MgZn6Ga12", "space_group": "R-3", "property": "Bader charges", "method": {"name": "r²SCAN, with Bader's analysis of the density", "program": "our DFT code", "known_error": "In our tests on over 100 crystals, our DFT code's and VASP's mean charges of an element differed by 0.01 e in the median, and by about 0.3 e at most, in perchlorates, where our DFT code's match a calculation with all the electrons."}, "notes": ["Sites are numbered by element in the order of the structure's list, and are given only where an element's atoms differ by 0.05 e or more.", "A Bader charge is not an oxidation state: in a salt it's usually smaller, and in an alloy it also counts how the atoms share the space.", "Our own script averages the atoms' charges, and gives any maximum of the density on a bond between two like atoms of a non-metal or metalloid to those atoms.", "Electrons between the atoms, as in an electride, count as an atom's unless the density has a maximum there."], "structure": {"cell": {"a": 10.966, "c": 9.75}, "sites": [["Mg", "3a", 0, 0, 0], ["Zn", "18f", 0.0291, 0.1511, 0.6973], ["Ga", "18f", 0.0642, 0.4652, 0.6032], ["Ga", "18f", 0.0687, 0.4617, 0.1036]], "relaxed_in": "r²SCAN", "starting_structure": "a calculated one from the Alexandria database"}, "values": {"mean_charges_e": {"Mg": 1.55, "Zn": 0.01, "Ga": -0.13}, "charges_of_unlike_sites_e": {"Ga1": -0.23, "Ga2": -0.04}, "mean_basin_volumes_Å3": {"Mg": 6.7, "Zn": 16.4, "Ga": 19.4}}, "ground_state": {"method": "r²SCAN", "program": "our DFT code", "energy_above_hull_meV_per_atom": 92, "magnetic_order": "none"}, "run_times": {"this_property": ["Our DFT code, r²SCAN single point with Bader charges (19 atoms, 7×7×7 k-mesh): 35 s on 16 vCPUs (Intel Xeon)."]}}